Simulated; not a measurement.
{"formula": "GdNi(SO4)(OH)3", "space_group": "Pnma", "property": "infrared spectrum", "method": {"name": "r²SCAN+U (U = 2.4 eV on Ni), from the harmonic vibrations at Γ and the Born charges, with those charges from Berry phases, and with the electronic permittivity in HSE06", "program": "dft", "known_error": "In our tests of r²SCAN on 200 measured infrared and Raman lines of 41 crystals, half of the frequencies were within 1.6% and nine in ten within 7%, soft ones worst, but no intensity was compared with a measurement; none of those tests was on a magnet."}, "notes": ["In our tests HSE06's electronic permittivity was 5% below the measured one in MnO, and 7 to 25% below PBEsol+U's in four oxides.", "By symmetry, the optical modes are 21Ag + 15B1g + 21B2g + 15B3g, seen in Raman spectra alone; 23B1u + 17B2u + 23B3u, seen in infrared spectra alone; and 18Au, seen in neither.", "Only a few kinds of bond are examined in naming a mode's motion, so it may also stretch others.", "The magnetic order has less symmetry than the atoms, and the modes are averaged over its domains, so any splitting that it causes is left out.", "The lines are at their harmonic, transverse frequencies. Stability away from Γ wasn't calculated. Intensities are areas, averaged over directions and for a mole of the formula as it's written. A relative one has the largest as 100, and is null where symmetry forbids the line. Brackets give the direction of the field that is absorbed. Only the main shares of the kinetic energy are given.", "Harmonic stretches of bonds to H lie several per cent above the real ones.", "The remaining notes are on the crystal's structure and ground state.", "In our tests on oxides, the gap in r²SCAN with a U missed measured ones by 0.5 eV on average, and was about as often too wide as too narrow.", "r²SCAN+U can choose the wrong magnetic order, or give one to a crystal that really has none."], "caution": "Some of these results are doubtful; see the notes after them.", "values": {"infrared_active_lines": 63, "strongest_line_cm-1": 1089, "its_intensity_km_per_mol": 1024, "total_intensity_km_per_mol": 8654, "highest_polar_longitudinal_frequency_cm-1": 3637, "lines": [{"frequency_cm-1": 56, "symmetry": "Au", "relative_intensity": null, "raman_active": false, "kinetic_energy": "Gd 74%, O 16%"}, {"frequency_cm-1": 69, "symmetry": "B3g", "relative_intensity": null, "raman_active": true, "kinetic_energy": "Gd 90%"}, {"frequency_cm-1": 74, "symmetry": "B1g", "relative_intensity": null, "raman_active": true, "kinetic_energy": "Gd 89%"}, {"frequency_cm-1": 77, "symmetry": "Ag", "relative_intensity": null, "raman_active": true, "kinetic_energy": "Gd 92%"}, {"frequency_cm-1": 83, "symmetry": "Au", "relative_intensity": null, "raman_active": false, "kinetic_energy": "O 45%, Ni 31%"}, {"frequency_cm-1": 87, "symmetry": "B2u (∥ b)", "relative_intensity": 6, "raman_active": false, "kinetic_energy": "Gd 39%, O 31%, Ni 20%"}, {"frequency_cm-1": 90, "symmetry": "B3u (∥ a)", "relative_intensity": 1, "raman_active": false, "kinetic_energy": "Gd 74%"}, {"frequency_cm-1": 95, "symmetry": "B1u (∥ c)", "relative_intensity": 0, "raman_active": false, "kinetic_energy": "O 43%, Ni 32%, S 19%"}, {"frequency_cm-1": 104, "symmetry": "B1g", "relative_intensity": null, "raman_active": true, "kinetic_energy": "O 99%", "motion": "turns SO₄ groups"}, {"frequency_cm-1": 108, "symmetry": "B3g", "relative_intensity": null, "raman_active": true, "kinetic_energy": "O 95%", "motion": "turns SO₄ groups"}, {"frequency_cm-1": 113, "symmetry": "Ag", "relative_intensity": null, "raman_active": true, "kinetic_energy": "Gd 78%, O 19%"}, {"frequency_cm-1": 116, "symmetry": "B2g", "relative_intensity": null, "raman_active": true, "kinetic_energy": "Gd 84%"}, {"frequency_cm-1": 131, "symmetry": "B1g", "relative_intensity": null, "raman_active": true, "kinetic_energy": "O 71%, S 29%", "motion": "shifts SO₄ groups"}, {"frequency_cm-1": 134, "symmetry": "B3u (∥ a)", "relative_intensity": 1, "raman_active": false, "kinetic_energy": "Gd 45%, Ni 25%, O 24%"}, {"frequency_cm-1": 134, "symmetry": "B2g", "relative_intensity": null, "raman_active": true, "kinetic_energy": "O 66%, S 23%", "motion": "shifts SO₄ groups"}, {"frequency_cm-1": 136, "symmetry": "B1u (∥ c)", "relative_intensity": 7, "raman_active": false, "kinetic_energy": "Gd 53%, O 22%, Ni 20%"}, {"frequency_cm-1": 136, "symmetry": "Au", "relative_intensity": null, "raman_active": false, "kinetic_energy": "O 58%, Ni 26%"}, {"frequency_cm-1": 138, "symmetry": "B3g", "relative_intensity": null, "raman_active": true, "kinetic_energy": "O 70%, S 29%", "motion": "shifts SO₄ groups"}, {"frequency_cm-1": 141, "symmetry": "B2u (∥ b)", "relative_intensity": 4, "raman_active": false, "kinetic_energy": "O 61%, Ni 27%"}, {"frequency_cm-1": 146, "symmetry": "Ag", "relative_intensity": null, "raman_active": true, "kinetic_energy": "O 60%, S 26%", "motion": "shifts SO₄ groups"}, {"frequency_cm-1": 150, "symmetry": "B2u (∥ b)", "relative_intensity": 1, "raman_active": false, "kinetic_energy": "O 52%, Ni 47%"}, {"frequency_cm-1": 153, "symmetry": "Au", "relative_intensity": null, "raman_active": false, "kinetic_energy": "O 54%, Ni 41%"}, {"frequency_cm-1": 160, "symmetry": "B3u (∥ a)", "relative_intensity": 1, "raman_active": false, "kinetic_energy": "O 66%, S 23%", "motion": "shifts SO₄ groups"}, {"frequency_cm-1": 162, "symmetry": "B1u (∥ c)", "relative_intensity": 2, "raman_active": false, "kinetic_energy": "Gd 61%, O 23%"}, {"frequency_cm-1": 166, "symmetry": "B3u (∥ a)", "relative_intensity": 8, "raman_active": false, "kinetic_energy": "Ni 43%, O 30%, Gd 19%"}, {"frequency_cm-1": 171, "symmetry": "Ag", "relative_intensity": null, "raman_active": true, "kinetic_energy": "O 78%, S 22%", "motion": "shifts SO₄ groups"}, {"frequency_cm-1": 171, "symmetry": "Au", "relative_intensity": null, "raman_active": false, "kinetic_energy": "O 53%, Ni 45%"}, {"frequency_cm-1": 177, "symmetry": "B2u (∥ b)", "relative_intensity": 0, "raman_active": false, "kinetic_energy": "O 61%, Ni 35%"}, {"frequency_cm-1": 179, "symmetry": "B1u (∥ c)", "relative_intensity": 4, "raman_active": false, "kinetic_energy": "O 70%"}, {"frequency_cm-1": 180, "symmetry": "B2g", "relative_intensity": null, "raman_active": true, "kinetic_energy": "O 64%, S 20%, Gd 16%", "motion": "shifts SO₄ groups"}, {"frequency_cm-1": 180, "symmetry": "B3u (∥ a)", "relative_intensity": 2, "raman_active": false, "kinetic_energy": "O 73%, Ni 20%", "motion": "turns SO₄ groups"}, {"frequency_cm-1": 184, "symmetry": "B2g", "relative_intensity": null, "raman_active": true, "kinetic_energy": "Gd 78%, O 18%"}, {"frequency_cm-1": 191, "symmetry": "B1u (∥ c)", "relative_intensity": 4, "raman_active": false, "kinetic_energy": "O 48%, Ni 40%"}, {"frequency_cm-1": 192, "symmetry": "Au", "relative_intensity": null, "raman_active": false, "kinetic_energy": "Ni 62%, O 33%"}, {"frequency_cm-1": 195, "symmetry": "B2u (∥ b)", "relative_intensity": 3, "raman_active": false, "kinetic_energy": "Ni 61%, O 32%"}, {"frequency_cm-1": 210, "symmetry": "B2g", "relative_intensity": null, "raman_active": true, "kinetic_energy": "O 90%", "motion": "turns SO₄ groups"}, {"frequency_cm-1": 211, "symmetry": "Ag", "relative_intensity": null, "raman_active": true, "kinetic_energy": "O 86%", "motion": "turns SO₄ groups"}, {"frequency_cm-1": 216, "symmetry": "B1g", "relative_intensity": null, "raman_active": true, "kinetic_energy": "O 98%", "motion": "turns SO₄ groups"}, {"frequency_cm-1": 220, "symmetry": "B3g", "relative_intensity": null, "raman_active": true, "kinetic_energy": "O 99%", "motion": "turns SO₄ groups"}, {"frequency_cm-1": 240, "symmetry": "B3u (∥ a)", "relative_intensity": 6, "raman_active": false, "kinetic_energy": "Ni 80%, O 18%"}, {"frequency_cm-1": 243, "symmetry": "B2u (∥ b)", "relative_intensity": 4, "raman_active": false, "kinetic_energy": "O 70%, Ni 26%"}, {"frequency_cm-1": 244, "symmetry": "Au", "relative_intensity": null, "raman_active": false, "kinetic_energy": "O 72%, Ni 26%"}, {"frequency_cm-1": 249, "symmetry": "B1u (∥ c)", "relative_intensity": 0, "raman_active": false, "kinetic_energy": "Ni 55%, O 31%"}, {"frequency_cm-1": 261, "symmetry": "B3g", "relative_intensity": null, "raman_active": true, "kinetic_energy": "O 91%", "motion": "shifts OH groups"}, {"frequency_cm-1": 263, "symmetry": "B3u (∥ a)", "relative_intensity": 6, "raman_active": false, "kinetic_energy": "O 47%, Ni 41%"}, {"frequency_cm-1": 264, "symmetry": "B1g", "relative_intensity": null, "raman_active": true, "kinetic_energy": "O 94%", "motion": "shifts OH groups"}, {"frequency_cm-1": 265, "symmetry": "B1u (∥ c)", "relative_intensity": 0, "raman_active": false, "kinetic_energy": "Ni 47%, O 36%"}, {"frequency_cm-1": 271, "symmetry": "Ag", "relative_intensity": null, "raman_active": true, "kinetic_energy": "O 89%", "motion": "shifts OH groups"}, {"frequency_cm-1": 283, "symmetry": "B2g", "relative_intensity": null, "raman_active": true, "kinetic_energy": "O 90%", "motion": "shifts OH groups"}, {"frequency_cm-1": 286, "symmetry": "B2u (∥ b)", "relative_intensity": 1, "raman_active": false, "kinetic_energy": "O 69%, Ni 27%", "motion": "shifts OH groups"}, {"frequency_cm-1": 289, "symmetry": "Au", "relative_intensity": null, "raman_active": false, "kinetic_energy": "O 76%, Ni 17%", "motion": "shifts OH groups"}, {"frequency_cm-1": 294, "symmetry": "B3u (∥ a)", "relative_intensity": 20, "raman_active": false, "kinetic_energy": "O 83%", "motion": "shifts OH groups"}, {"frequency_cm-1": 316, "symmetry": "B1u (∥ c)", "relative_intensity": 0, "raman_active": false, "kinetic_energy": "O 77%", "motion": "shifts OH groups"}, {"frequency_cm-1": 321, "symmetry": "B3g", "relative_intensity": null, "raman_active": true, "kinetic_energy": "O 93%", "motion": "shifts OH groups"}, {"frequency_cm-1": 332, "symmetry": "Ag", "relative_intensity": null, "raman_active": true, "kinetic_energy": "O 92%", "motion": "shifts OH groups"}, {"frequency_cm-1": 340, "symmetry": "B1g", "relative_intensity": null, "raman_active": true, "kinetic_energy": "O 85%", "motion": "shifts OH groups"}, {"frequency_cm-1": 345, "symmetry": "Ag", "relative_intensity": null, "raman_active": true, "kinetic_energy": "O 90%", "motion": "shifts OH groups"}, {"frequency_cm-1": 346, "symmetry": "Au", "relative_intensity": null, "raman_active": false, "kinetic_energy": "O 80%", "motion": "shifts OH groups"}, {"frequency_cm-1": 351, "symmetry": "B2g", "relative_intensity": null, "raman_active": true, "kinetic_energy": "O 91%", "motion": "shifts OH groups"}, {"frequency_cm-1": 356, "symmetry": "B2g", "relative_intensity": null, "raman_active": true, "kinetic_energy": "O 92%", "motion": "shifts OH groups"}, {"frequency_cm-1": 358, "symmetry": "B2u (∥ b)", "relative_intensity": 10, "raman_active": false, "kinetic_energy": "O 79%", "motion": "shifts OH groups"}, {"frequency_cm-1": 379, "symmetry": "B1u (∥ c)", "relative_intensity": 16, "raman_active": false, "kinetic_energy": "O 80%, Ni 16%", "motion": "shifts OH groups"}, {"frequency_cm-1": 383, "symmetry": "B3u (∥ a)", "relative_intensity": 9, "raman_active": false, "kinetic_energy": "O 77%, Ni 16%", "motion": "shifts OH groups"}, {"frequency_cm-1": 400, "symmetry": "B3g", "relative_intensity": null, "raman_active": true, "kinetic_energy": "O 93%", "motion": "shifts OH groups"}, {"frequency_cm-1": 405, "symmetry": "B1u (∥ c)", "relative_intensity": 3, "raman_active": false, "kinetic_energy": "O 84%", "motion": "shifts OH groups"}, {"frequency_cm-1": 406, "symmetry": "B1g", "relative_intensity": null, "raman_active": true, "kinetic_energy": "O 93%", "motion": "shifts OH groups"}, {"frequency_cm-1": 407, "symmetry": "B3u (∥ a)", "relative_intensity": 3, "raman_active": false, "kinetic_energy": "O 87%", "motion": "shifts OH groups"}, {"frequency_cm-1": 422, "symmetry": "B2g", "relative_intensity": null, "raman_active": true, "kinetic_energy": "O 93%", "motion": "shifts OH groups"}, {"frequency_cm-1": 428, "symmetry": "Au", "relative_intensity": null, "raman_active": false, "kinetic_energy": "O 84%", "motion": "shifts OH groups"}, {"frequency_cm-1": 432, "symmetry": "B1u (∥ c)", "relative_intensity": 10, "raman_active": false, "kinetic_energy": "O 84%", "motion": "shifts OH groups"}, {"frequency_cm-1": 436, "symmetry": "Ag", "relative_intensity": null, "raman_active": true, "kinetic_energy": "O 94%", "motion": "shifts OH groups"}, {"frequency_cm-1": 439, "symmetry": "B3u (∥ a)", "relative_intensity": 0, "raman_active": false, "kinetic_energy": "O 89%"}, {"frequency_cm-1": 441, "symmetry": "Ag", "relative_intensity": null, "raman_active": true, "kinetic_energy": "O 98%", "motion": "bends SO₄ groups"}, {"frequency_cm-1": 442, "symmetry": "B2u (∥ b)", "relative_intensity": 5, "raman_active": false, "kinetic_energy": "O 88%", "motion": "shifts OH groups"}, {"frequency_cm-1": 456, "symmetry": "B3g", "relative_intensity": null, "raman_active": true, "kinetic_energy": "O 99%", "motion": "bends SO₄ groups"}, {"frequency_cm-1": 457, "symmetry": "B2g", "relative_intensity": null, "raman_active": true, "kinetic_energy": "O 96%"}, {"frequency_cm-1": 458, "symmetry": "B1g", "relative_intensity": null, "raman_active": true, "kinetic_energy": "O 99%", "motion": "bends SO₄ groups"}, {"frequency_cm-1": 462, "symmetry": "B3u (∥ a)", "relative_intensity": 2, "raman_active": false, "kinetic_energy": "O 85%", "motion": "shifts OH groups"}, {"frequency_cm-1": 468, "symmetry": "Au", "relative_intensity": null, "raman_active": false, "kinetic_energy": "O 97%", "motion": "bends SO₄ groups"}, {"frequency_cm-1": 469, "symmetry": "B2u (∥ b)", "relative_intensity": 2, "raman_active": false, "kinetic_energy": "O 94%", "motion": "bends SO₄ groups"}, {"frequency_cm-1": 475, "symmetry": "Ag", "relative_intensity": null, "raman_active": true, "kinetic_energy": "O 95%", "motion": "shifts OH groups"}, {"frequency_cm-1": 478, "symmetry": "B1u (∥ c)", "relative_intensity": 3, "raman_active": false, "kinetic_energy": "O 86%", "motion": "bends SO₄ groups"}, {"frequency_cm-1": 481, "symmetry": "B3u (∥ a)", "relative_intensity": 1, "raman_active": false, "kinetic_energy": "O 84%", "motion": "shifts OH groups"}, {"frequency_cm-1": 485, "symmetry": "B1u (∥ c)", "relative_intensity": 8, "raman_active": false, "kinetic_energy": "O 92%", "motion": "shifts OH groups"}, {"frequency_cm-1": 493, "symmetry": "Au", "relative_intensity": null, "raman_active": false, "kinetic_energy": "O 76%, Ni 17%", "motion": "shifts OH groups"}, {"frequency_cm-1": 493, "symmetry": "B2u (∥ b)", "relative_intensity": 12, "raman_active": false, "kinetic_energy": "O 77%, Ni 17%", "motion": "shifts OH groups"}, {"frequency_cm-1": 496, "symmetry": "B2g", "relative_intensity": null, "raman_active": true, "kinetic_energy": "O 91%", "motion": "shifts OH groups"}, {"frequency_cm-1": 499, "symmetry": "B3g", "relative_intensity": null, "raman_active": true, "kinetic_energy": "O 94%", "motion": "shifts OH groups"}, {"frequency_cm-1": 505, "symmetry": "B1g", "relative_intensity": null, "raman_active": true, "kinetic_energy": "O 93%", "motion": "shifts OH groups"}, {"frequency_cm-1": 595, "symmetry": "B1u (∥ c)", "relative_intensity": 0, "raman_active": false, "kinetic_energy": "O 72%, S 24%", "motion": "bends SO₄ groups"}, {"frequency_cm-1": 595, "symmetry": "B3u (∥ a)", "relative_intensity": 8, "raman_active": false, "kinetic_energy": "O 74%, S 24%", "motion": "bends SO₄ groups"}, {"frequency_cm-1": 596, "symmetry": "Ag", "relative_intensity": null, "raman_active": true, "kinetic_energy": "O 74%, S 24%", "motion": "bends SO₄ groups"}, {"frequency_cm-1": 597, "symmetry": "B2g", "relative_intensity": null, "raman_active": true, "kinetic_energy": "O 71%, S 25%", "motion": "bends SO₄ groups"}, {"frequency_cm-1": 612, "symmetry": "Au", "relative_intensity": null, "raman_active": false, "kinetic_energy": "O 71%, S 26%", "motion": "bends SO₄ groups"}, {"frequency_cm-1": 614, "symmetry": "B2u (∥ b)", "relative_intensity": 7, "raman_active": false, "kinetic_energy": "O 72%, S 25%", "motion": "bends SO₄ groups"}, {"frequency_cm-1": 624, "symmetry": "B3g", "relative_intensity": null, "raman_active": true, "kinetic_energy": "O 74%, S 25%", "motion": "bends SO₄ groups"}, {"frequency_cm-1": 624, "symmetry": "B1g", "relative_intensity": null, "raman_active": true, "kinetic_energy": "O 75%, S 23%", "motion": "bends SO₄ groups"}, {"frequency_cm-1": 628, "symmetry": "Ag", "relative_intensity": null, "raman_active": true, "kinetic_energy": "O 79%, S 20%", "motion": "bends SO₄ groups"}, {"frequency_cm-1": 632, "symmetry": "B1u (∥ c)", "relative_intensity": 9, "raman_active": false, "kinetic_energy": "O 79%, S 20%", "motion": "bends SO₄ groups"}, {"frequency_cm-1": 633, "symmetry": "B2g", "relative_intensity": null, "raman_active": true, "kinetic_energy": "O 80%, S 19%", "motion": "bends SO₄ groups"}, {"frequency_cm-1": 638, "symmetry": "B3u (∥ a)", "relative_intensity": 5, "raman_active": false, "kinetic_energy": "O 81%, S 17%", "motion": "bends SO₄ groups"}, {"frequency_cm-1": 760, "symmetry": "Ag", "relative_intensity": null, "raman_active": true, "kinetic_energy": "H 93%", "motion": "turns OH groups"}, {"frequency_cm-1": 761, "symmetry": "B1g", "relative_intensity": null, "raman_active": true, "kinetic_energy": "H 94%", "motion": "turns OH groups"}, {"frequency_cm-1": 762, "symmetry": "B2u (∥ b)", "relative_intensity": 4, "raman_active": false, "kinetic_energy": "H 94%", "motion": "turns OH groups"}, {"frequency_cm-1": 763, "symmetry": "B3u (∥ a)", "relative_intensity": 41, "raman_active": false, "kinetic_energy": "H 94%", "motion": "turns OH groups"}, {"frequency_cm-1": 770, "symmetry": "B1u (∥ c)", "relative_intensity": 19, "raman_active": false, "kinetic_energy": "H 89%", "motion": "turns OH groups"}, {"frequency_cm-1": 778, "symmetry": "B3g", "relative_intensity": null, "raman_active": true, "kinetic_energy": "H 93%", "motion": "turns OH groups"}, {"frequency_cm-1": 781, "symmetry": "Au", "relative_intensity": null, "raman_active": false, "kinetic_energy": "H 93%", "motion": "turns OH groups"}, {"frequency_cm-1": 785, "symmetry": "B2g", "relative_intensity": null, "raman_active": true, "kinetic_energy": "H 88%", "motion": "turns OH groups"}, {"frequency_cm-1": 852, "symmetry": "B3u (∥ a)", "relative_intensity": 0, "raman_active": false, "kinetic_energy": "H 92%", "motion": "turns OH groups"}, {"frequency_cm-1": 857, "symmetry": "Ag", "relative_intensity": null, "raman_active": true, "kinetic_energy": "H 93%", "motion": "turns OH groups"}, {"frequency_cm-1": 891, "symmetry": "B1u (∥ c)", "relative_intensity": 2, "raman_active": false, "kinetic_energy": "H 93%", "motion": "turns OH groups"}, {"frequency_cm-1": 893, "symmetry": "B2g", "relative_intensity": null, "raman_active": true, "kinetic_energy": "H 93%", "motion": "turns OH groups"}, {"frequency_cm-1": 905, "symmetry": "B1g", "relative_intensity": null, "raman_active": true, "kinetic_energy": "H 92%", "motion": "turns OH groups"}, {"frequency_cm-1": 911, "symmetry": "B3g", "relative_intensity": null, "raman_active": true, "kinetic_energy": "H 88%", "motion": "turns OH groups"}, {"frequency_cm-1": 917, "symmetry": "Au", "relative_intensity": null, "raman_active": false, "kinetic_energy": "H 85%", "motion": "turns OH groups"}, {"frequency_cm-1": 917, "symmetry": "B2u (∥ b)", "relative_intensity": 4, "raman_active": false, "kinetic_energy": "H 94%", "motion": "turns OH groups"}, {"frequency_cm-1": 943, "symmetry": "Ag", "relative_intensity": null, "raman_active": true, "kinetic_energy": "H 90%", "motion": "turns OH groups"}, {"frequency_cm-1": 945, "symmetry": "B1u (∥ c)", "relative_intensity": 58, "raman_active": false, "kinetic_energy": "H 78%, O 17%", "motion": "turns OH groups"}, {"frequency_cm-1": 947, "symmetry": "B3u (∥ a)", "relative_intensity": 13, "raman_active": false, "kinetic_energy": "H 88%", "motion": "turns OH groups"}, {"frequency_cm-1": 950, "symmetry": "B1g", "relative_intensity": null, "raman_active": true, "kinetic_energy": "H 91%", "motion": "turns OH groups"}, {"frequency_cm-1": 953, "symmetry": "B3g", "relative_intensity": null, "raman_active": true, "kinetic_energy": "H 90%", "motion": "turns OH groups"}, {"frequency_cm-1": 960, "symmetry": "B2u (∥ b)", "relative_intensity": 22, "raman_active": false, "kinetic_energy": "H 90%", "motion": "turns OH groups"}, {"frequency_cm-1": 964, "symmetry": "Au", "relative_intensity": null, "raman_active": false, "kinetic_energy": "H 90%", "motion": "turns OH groups"}, {"frequency_cm-1": 966, "symmetry": "B2g", "relative_intensity": null, "raman_active": true, "kinetic_energy": "H 78%, O 19%", "motion": "turns OH groups"}, {"frequency_cm-1": 995, "symmetry": "Ag", "relative_intensity": null, "raman_active": true, "kinetic_energy": "O 96%", "motion": "stretches S–O symmetrically"}, {"frequency_cm-1": 996, "symmetry": "B2g", "relative_intensity": null, "raman_active": true, "kinetic_energy": "O 87%", "motion": "stretches S–O symmetrically"}, {"frequency_cm-1": 996, "symmetry": "B1u (∥ c)", "relative_intensity": 0, "raman_active": false, "kinetic_energy": "O 93%", "motion": "stretches S–O symmetrically"}, {"frequency_cm-1": 997, "symmetry": "B3u (∥ a)", "relative_intensity": 0, "raman_active": false, "kinetic_energy": "O 95%", "motion": "stretches S–O symmetrically"}, {"frequency_cm-1": 1074, "symmetry": "Ag", "relative_intensity": null, "raman_active": true, "kinetic_energy": "O 56%, S 40%", "motion": "stretches S–O antisymmetrically"}, {"frequency_cm-1": 1074, "symmetry": "B2g", "relative_intensity": null, "raman_active": true, "kinetic_energy": "O 56%, S 40%", "motion": "stretches S–O antisymmetrically"}, {"frequency_cm-1": 1089, "symmetry": "B2u (∥ b)", "relative_intensity": 100, "raman_active": false, "kinetic_energy": "O 57%, S 42%", "motion": "stretches S–O antisymmetrically"}, {"frequency_cm-1": 1092, "symmetry": "B1u (∥ c)", "relative_intensity": 41, "raman_active": false, "kinetic_energy": "O 50%, S 40%", "motion": "stretches S–O antisymmetrically"}, {"frequency_cm-1": 1104, "symmetry": "Au", "relative_intensity": null, "raman_active": false, "kinetic_energy": "O 51%, S 39%", "motion": "stretches S–O antisymmetrically"}, {"frequency_cm-1": 1111, "symmetry": "B3u (∥ a)", "relative_intensity": 68, "raman_active": false, "kinetic_energy": "O 55%, S 43%", "motion": "stretches S–O antisymmetrically"}, {"frequency_cm-1": 1120, "symmetry": "B1g", "relative_intensity": null, "raman_active": true, "kinetic_energy": "O 55%, S 43%", "motion": "stretches S–O antisymmetrically"}, {"frequency_cm-1": 1124, "symmetry": "B3g", "relative_intensity": null, "raman_active": true, "kinetic_energy": "O 52%, S 41%", "motion": "stretches S–O antisymmetrically"}, {"frequency_cm-1": 1139, "symmetry": "Ag", "relative_intensity": null, "raman_active": true, "kinetic_energy": "O 54%, S 45%", "motion": "stretches S–O antisymmetrically"}, {"frequency_cm-1": 1153, "symmetry": "B2g", "relative_intensity": null, "raman_active": true, "kinetic_energy": "O 54%, S 44%", "motion": "stretches S–O antisymmetrically"}, {"frequency_cm-1": 1158, "symmetry": "B1u (∥ c)", "relative_intensity": 20, "raman_active": false, "kinetic_energy": "O 53%, S 44%", "motion": "stretches S–O antisymmetrically"}, {"frequency_cm-1": 1162, "symmetry": "B3u (∥ a)", "relative_intensity": 18, "raman_active": false, "kinetic_energy": "O 54%, S 45%", "motion": "stretches S–O antisymmetrically"}, {"frequency_cm-1": 3576, "symmetry": "B1u (∥ c)", "relative_intensity": 44, "raman_active": false, "kinetic_energy": "H 94%", "motion": "stretches O–H"}, {"frequency_cm-1": 3577, "symmetry": "Ag", "relative_intensity": null, "raman_active": true, "kinetic_energy": "H 94%", "motion": "stretches O–H"}, {"frequency_cm-1": 3580, "symmetry": "B3u (∥ a)", "relative_intensity": 64, "raman_active": false, "kinetic_energy": "H 94%", "motion": "stretches O–H"}, {"frequency_cm-1": 3581, "symmetry": "B2g", "relative_intensity": null, "raman_active": true, "kinetic_energy": "H 94%", "motion": "stretches O–H"}, {"frequency_cm-1": 3602, "symmetry": "Au", "relative_intensity": null, "raman_active": false, "kinetic_energy": "H 94%", "motion": "stretches O–H"}, {"frequency_cm-1": 3602, "symmetry": "B2u (∥ b)", "relative_intensity": 93, "raman_active": false, "kinetic_energy": "H 94%", "motion": "stretches O–H"}, {"frequency_cm-1": 3603, "symmetry": "B3g", "relative_intensity": null, "raman_active": true, "kinetic_energy": "H 94%", "motion": "stretches O–H"}, {"frequency_cm-1": 3603, "symmetry": "B1g", "relative_intensity": null, "raman_active": true, "kinetic_energy": "H 94%", "motion": "stretches O–H"}, {"frequency_cm-1": 3630, "symmetry": "B1u (∥ c)", "relative_intensity": 31, "raman_active": false, "kinetic_energy": "H 94%", "motion": "stretches O–H"}, {"frequency_cm-1": 3634, "symmetry": "Ag", "relative_intensity": null, "raman_active": true, "kinetic_energy": "H 94%", "motion": "stretches O–H"}, {"frequency_cm-1": 3635, "symmetry": "B3u (∥ a)", "relative_intensity": 6, "raman_active": false, "kinetic_energy": "H 94%", "motion": "stretches O–H"}, {"frequency_cm-1": 3635, "symmetry": "B2g", "relative_intensity": null, "raman_active": true, "kinetic_energy": "H 94%", "motion": "stretches O–H"}]}, "structure": {"cell": {"a": 7.069, "b": 7.233, "c": 10.366}, "sites": [["Gd", "4c", 0.2413, 0.25, 0.197], ["Ni", "4a", 0, 0, 0], ["H", "4c", 0.2273, 0.25, 0.9246], ["H", "8d", 0.0225, 0.0514, 0.7638], ["S", "4c", 0.1221, 0.25, 0.5537], ["O", "4c", 0.0547, 0.25, 0.4173], ["O", "4c", 0.1252, 0.25, 0.9875], ["O", "4c", 0.4636, 0.25, 0.8548], ["O", "8d", 0.0457, 0.5638, 0.8094], ["O", "8d", 0.2378, 0.0818, 0.5753]], "relaxed_in": "r²SCAN+U (U = 2.4 eV on Ni)", "starting_structure": "a measured one from the Crystallography Open Database"}, "ground_state": {"method": "r²SCAN+U", "program": "dft", "energy_above_hull_meV_per_atom": 0, "magnetic_order": "antiferromagnetic", "kind_of_order_is_decided_in_this_method": false}, "notes_on_the_results": {"notes": ["The second strongest line, at 3602 cm⁻¹, is 93% as strong as the strongest, so a small error could make them change places.", "The Born charges, as means over directions and each element's atoms, are 3.88 for Gd, 2.02 for Ni, 0.51 for H, 3.83 for S and −1.61 for O. A line's dipole needn't follow from the mean Born charges, since their principal values run from 0.29 to 0.99 for H and from −2.90 to −0.89 for O.", "The remaining notes are on the crystal's structure and ground state.", "The magnetic order is undecided, since the lowest states are too close to rank with confidence.", "In rougher runs, whose k-points may differ, another magnetic order lies only 1.9 meV per Gd or Ni atom above the one that is given, and has a gap in r²SCAN+U that is about 0.4 eV narrower."]}, "run_times": {"this_property": ["r²SCAN+U finite-difference Γ-point phonons with their ground state (52 atoms, 24 k-points, spin-polarised): 1.8 h on 16 vCPUs (Intel Xeon).", "r²SCAN+U single point with Berry-phase polarisation, 79 runs (52 atoms, 48 k-points, spin-polarised): 51 s to 4.5 min each on 16 vCPUs, summing to 2.7 h.", "HSE06 single point (52 atoms, 4 k-points, spin-polarised): 29 s on 16 vCPUs (AMD EPYC).", "HSE06 DFPT permittivity and Born charges with their ground state (52 atoms, 4 k-points, further k-points of its own for the field's response, spin-polarised): 9.5 min on 32 vCPUs (Intel Xeon).", "Together these used 77 vCPU-hours."]}}